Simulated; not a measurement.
{"formula": "SrCo(CO3)2", "space_group": "P-1", "property": "relaxed structure and formation energy", "method": {"name": "r²SCAN+U (U = 2.3 eV on Co)", "program": "dft", "known_error": "On oxides and halides with a U in our tests, it missed measured formation enthalpies by 0.03 eV per atom and volumes by 1% on average. Its competing phases and elements may have used any of our builds. Put on one zero, their energies agreed within 0.13 meV per atom in nine of ten, but about one magnetic run in fifty ended in another state."}, "notes": ["The hull is built from a list of measured and predicted phases of these elements, in the same method. Most of those were relaxed by a learned potential and then loosely by DFT, which in a few left the potential's cell as it was.", "The energies of the metals with a U, and of O₂, F₂ and Cl₂, each have a shift that is fitted to measured formation enthalpies.", "A label such as O1 counts that element's sites, in the structure's order.", "The crystal's structure is within 0.1 Å of space group R-3.", "Our list of phases has no other structure of this formula, so none was compared.", "Its gap is called direct or indirect in the zone of the magnetic cell, which is twice as large as the crystal's primitive cell and folds its bands.", "In our tests on oxides, the gap in r²SCAN with a U missed measured ones by 0.5 eV on average, and was about as often too wide as too narrow.", "r²SCAN+U can choose the wrong magnetic order, or give one to a crystal that really has none.", "With a U, an order of the d orbitals can distort a crystal far more than it really does."], "caution": "Some of these results are doubtful; see the notes after them.", "structure": {"cell": {"a": 4.904, "b": 4.908, "c": 6.219, "alpha": 90.47, "beta": 112.91, "gamma": 119.58}, "sites": [["Sr", "1a", 0, 0, 0], ["Co", "1g", 0, 0.5, 0.5], ["C", "2i", 0.4783, 0.2378, 0.7183], ["O", "2i", 0.2352, 0.5293, 0.2756], ["O", "2i", 0.2485, 0.2903, 0.7236], ["O", "2i", 0.4325, 0.9569, 0.7242]], "relaxed_in": "r²SCAN+U (U = 2.3 eV on Co)", "before_relaxation": {"source": "a guess, made by putting other elements into a known structure and scaling its cell", "space_group": "R-3", "cell": {"a": 5.095, "c": 16.654}, "sites": [["Sr", "3a", 0, 0, 0], ["Co", "3b", 0, 0, 0.5], ["C", "6c", 0, 0, 0.2454], ["O", "18f", 0.0175, 0.2728, 0.2463]]}}, "values": {"formation_energy_eV_per_atom": -2.012, "energy_above_hull_meV_per_atom": 26, "band_gap_eV": 3.55, "gap_is_direct": false, "least_direct_gap_eV": 3.63, "density_g_per_cm3": 3.81, "volume_Å3_per_atom": 11.61, "magnetic_order": "antiferromagnetic", "kind_of_order_is_decided_in_this_method": true, "net_moment_μB_per_formula_unit": 0.0, "dimensions_of_bonding": 3, "is_polar": false, "nearest_neighbours_Å": {"C–O": 1.29, "Co–O": 2.1, "Sr–O": 2.54}, "neighbours": {"Sr": "6 O at 2.54 Å [SrO₆ octahedron, angles 87 to 93°; 6 more O at 3.28 to 3.31 Å]", "Co": "6 O at 2.10 Å [CoO₆ octahedron]", "C": "3 O at 1.29 Å", "O1": "1 C at 1.29 Å, 1 Co at 2.10 Å (C–O–Co 130°) and 1 Sr at 2.54 Å", "O2": "1 C at 1.29 Å, 1 Co at 2.10 Å (C–O–Co 130°) and 1 Sr at 2.54 Å", "O3": "1 C at 1.29 Å, 1 Co at 2.10 Å (C–O–Co 129°) and 1 Sr at 2.54 Å"}, "shortest_distances_of_other_pairs_Å": {"Sr–Co": 3.95}, "lowest_mixture_of_other_formulas": [{"formula": "CoCO3", "space_group": "R-3c", "share_of_atoms": 0.5, "formation_energy_eV_per_atom": -1.523, "structure_is_from": "the Materials Project"}, {"formula": "SrCO3", "space_group": "Pnma", "share_of_atoms": 0.5, "formation_energy_eV_per_atom": -2.552, "structure_is_from": "the Materials Project"}], "energy_above_that_mixture_meV_per_atom": 26}, "notes_on_the_results": {"notes": ["DFT reaches this structure both by itself and after a learned potential has taken the relaxation's first steps. No distortion of lower symmetry was looked for, except any that an order of spins or orbitals brings, so the crystal may be unstable against one.", "The crystal's relaxation began in space group R-3 with 10 atoms in the primitive cell, and didn't keep that symmetry.", "Through its 6 O, Sr shares corners with 6 Co and 6 C. Through its 6 O, Co shares corners with 6 Sr and 6 C. Through its 3 O, C shares corners with 3 Sr and 3 Co.", "The formation energy is relative to fcc Sr (ferromagnetic in r²SCAN, unlike the real metal; the moments lower that metal by about 8 meV per Sr atom), Co's fitted energy, graphite and O₂'s fitted energy.", "Occupations of the d shells' natural orbitals, out of 1 for each spin, with U = 2.3 eV on Co: Co, majority 1.00 × 3, 0.99 × 2 and minority 1.00, 0.99, 0.10 × 2, 0.03.", "The electrons with a U may settle in several states, and this is the lowest that a search found in this cell. The orbitals with a U have less symmetry than the starting structure, and the atoms were free to follow."]}, "run_times": {"relaxation_and_ground_state": ["The learned potential PET-OMat, first guess at the structure, which DFT may not use (10 atoms): 13 s on 4 vCPUs (Intel Xeon).", "r²SCAN+U single point, 13 runs: from 8 s (10 atoms, 81 k-points, spin-polarised) to 28 s (10 atoms, 80 k-points, spin-polarised, light settings) on 4 vCPUs (AMD EPYC), summing to 3.4 min.", "r²SCAN+U single point, 8 runs (20 atoms, spin-polarised): from 7 s (40 k-points, light settings) to 29 s (180 k-points) on 16 vCPUs (AMD EPYC), summing to 92 s.", "r²SCAN+U search for the lowest filling of the orbitals, 4 runs (spin-polarised, light settings): from 18 s (20 atoms, 18 k-points) to 2.9 min (10 atoms, 3×3×3 k-mesh) on 4 vCPUs, summing to 4.7 min.", "r²SCAN+U relaxation, 4 runs (10 atoms, spin-polarised): from 12 s (81 k-points, 7 steps) to 22 s (360 k-points, 2 steps) on 16 vCPUs (AMD EPYC), summing to 70 s.", "r²SCAN+U relaxation (10 atoms, 4×4×4 k-mesh, spin-polarised, 7 steps): 15 s on 4 vCPUs (AMD EPYC).", "r²SCAN+U single point with band energies, 2 runs (20 atoms, 180 k-points, spin-polarised): 27 s (bands at 45 k-points) and 47 s (bands at 188 k-points) on 16 vCPUs (AMD EPYC).", "Together these used 97 vCPU-minutes."]}}